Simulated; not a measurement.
{"material": "Cd3In", "structure_type": "space group Pm-3m", "space_group": "Pm-3m (221)", "method": "Plane-wave PAW DFT, on a perfect, fully ordered crystal. r²SCAN, PBEsol and RPBE each relaxed it at 0 K within its space group, and searched its primitive cell for a lower electronic or magnetic state. Each keeps its own lattice. The main method is r²SCAN, whose lattice and moments any further method takes, with no such search. Spin–orbit coupling is left out unless it's named. Each film or square line is a flawless single crystal at 295 K, with the bulk's bands, and with walls that are assumed to scatter every electron diffusely. Grain boundaries, liners, surface states and confinement are left out, so the narrowest widths only show that model's limit. It's solved in the relaxation-time approximation, in which each state takes the transport time of the nearest patch of the Fermi surface in the bulk's full Boltzmann solution for scattering by phonons. A mean is over 192 evenly spread orientations, as for long grains in series.", "lab_check": "This model passed its lab check on elemental metals' films. With diffuse faces the main method differed from 16 measured rises in resistivity of thin single-crystal films, of 6 elemental metals and nearly all from one laboratory, by 39% on average (12 too low), where our limit for passing is 50%, and gave about half of the one magnet's. It differed from 12 less certain values by a factor of 1.5 on average. An earlier study of this model missed a stricter limit on more films. Lines are unchecked. No compound has a firm check.", "conventional_cell_by_method": {"r²SCAN": {"a_A": 4.4986}, "PBEsol": {"a_A": 4.4498}, "RPBE": {"a_A": 4.6798}}, "primitive_cell_in_r²SCAN": {"vectors_A": [[4.4986, 0.0, 0.0], [0.0, 4.4986, 0.0], [0.0, 0.0, 4.4986]], "fractional_sites": [["Cd", 0.0, 0.5, 0.5], ["Cd", 0.5, 0.0, 0.5], ["Cd", 0.5, 0.5, 0.0], ["In", 0.0, 0.0, 0.0]]}, "doubts": ["Some of these results are doubtful; see the notes after them."], "largest_difference_from_a_fuller_solution_on_the_Cartesian_axes_at_5_to_20_nm_percent": {"PBEsol": 0.5, "RPBE": 0.3}, "widths_nm": [2, 3, 4, 5, 7, 10, 15, 20, 30, 50], "mean_resistivity_uohm_cm": {"PBEsol": {"bulk": 7.87, "film": [25.3, 20.1, 17.3, 15.5, 13.4, 11.8, 10.4, 9.76, 9.09, 8.57], "line": [47.7, 34.6, 28.0, 23.9, 19.3, 15.8, 13.0, 11.6, 10.3, 9.26]}, "RPBE": {"bulk": 14.2, "film": [35.5, 29.0, 25.5, 23.3, 20.7, 18.7, 17.1, 16.3, 15.6, 15.0], "line": [60.5, 45.2, 37.4, 32.7, 27.2, 23.1, 20.0, 18.4, 16.9, 15.8]}}, "least_and_most_of_the_orientations_tried_in_PBEsol_uohm_cm": {"film": {"5 nm": [15.0, 16.2], "10 nm": [11.6, 12.1], "20 nm": [9.68, 9.87]}, "line": {"5 nm": [23.2, 25.4], "10 nm": [15.6, 16.4], "20 nm": [11.5, 11.9]}}, "by_top_face_in_PBEsol_uohm_cm": {"(001), with the current along [100]": {"film": {"5 nm": 16.2, "10 nm": 12.1, "20 nm": 9.87}, "line": {"5 nm": 25.4, "10 nm": 16.4, "20 nm": 11.9}}, "(001), with the current at right angles to [100]": {"film": {"5 nm": 16.2, "10 nm": 12.1, "20 nm": 9.87}, "line": {"5 nm": 25.4, "10 nm": 16.4, "20 nm": 11.9}}, "(110), with the current along [001]": {"film": {"5 nm": 16.0, "10 nm": 12.0, "20 nm": 9.87}, "line": {"5 nm": 25.3, "10 nm": 16.3, "20 nm": 11.9}}, "(110), with the current at right angles to [001]": {"film": {"5 nm": 15.5, "10 nm": 11.7, "20 nm": 9.72}, "line": {"5 nm": 23.8, "10 nm": 15.7, "20 nm": 11.6}}, "(111), with the current along [10-1]": {"film": {"5 nm": 15.1, "10 nm": 11.6, "20 nm": 9.68}, "line": {"5 nm": 23.7, "10 nm": 15.6, "20 nm": 11.6}}, "(111), with the current at right angles to [10-1]": {"film": {"5 nm": 15.1, "10 nm": 11.6, "20 nm": 9.68}, "line": {"5 nm": 23.6, "10 nm": 15.7, "20 nm": 11.6}}}, "no_result": {"r²SCAN": "Its harmonic phonons have imaginary modes, of up to 0.35i meV, beside which the resistivity has no converged value. With any such modes left out, the bulk's mean came to 10.7 µΩ cm at 295 K, which may be far off.", "r²SCAN with spin–orbit coupling": "Its harmonic phonons have imaginary modes, of up to 0.46i meV, beside which the resistivity has no converged value. With any such modes left out, the bulk's mean came to 11.4 µΩ cm at 295 K, which may be far off."}, "mean_resistivity_of_a_10_nm_line": {"range_across_methods_as_percent_of_their_mean": 38.0, "over_copper's_in_the_same_functional": {"PBEsol": 1.96, "RPBE": 2.67}}, "mean_resistivity_of_a_5_nm_line": {"range_across_methods_as_percent_of_their_mean": 31.0, "over_copper's_in_the_same_functional": {"PBEsol": 1.67, "RPBE": 2.12}}, "notes_on_the_results": {"doubts": ["In r²SCAN with spin–orbit coupling the program warned that its phonons hadn't converged with their meshes.", "Its lattice has imaginary harmonic phonons at 295 K in r²SCAN and r²SCAN with spin–orbit coupling, of up to 0.46i meV. Whether the real crystal keeps this structure wasn't calculated."]}, "run_times": ["r²SCAN relaxation of the crystal, with a search for lower electronic states, in the DFT code (4 atoms): 62 s on 32 vCPUs (AMD EPYC).", "PBEsol relaxation of the crystal, with a search for lower electronic states, in the DFT code (4 atoms): 11 s on 32 vCPUs (AMD EPYC).", "RPBE relaxation of the crystal, with a search for lower electronic states, in the DFT code (4 atoms): 29 s on 32 vCPUs (Intel Xeon).", "r²SCAN phonons and phonon-limited resistivity, in the DFT code (4 atoms): 55 s on one H100.", "PBEsol phonons and phonon-limited resistivity, in the DFT code (4 atoms): 31 s on one H100.", "RPBE phonons and phonon-limited resistivity, in the DFT code (4 atoms): 31 s on one H100.", "r²SCAN with spin–orbit coupling phonons and phonon-limited resistivity, in the DFT code (4 atoms): 77 s on one H100."]}